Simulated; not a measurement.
{"film": "amorphous In–Ga oxide (In:Ga = 2:1)", "defect": "one H in an oxygen vacancy", "method": "Plane-wave PAW DFT in VASP 6.6.1, with the potentials In_d, Ga_d_GW, Zn, O and H, at 450 eV, in a periodic amorphous cell of about 72 metal atoms, made self-consistent at the one k-point (¼, ¼, ¼). Each run begins with a rough one in PBEsol, which in a charged cell gives a BRMIX warning, as it starts from neutral atoms. Every run is a single point at a structure that r²SCAN relaxed in our DFT code, in a cell that a learned potential had quenched. A defect's structure is a minimum from a search about one site. It needn't be the lowest there, nor its charge the stable one. The cell has one defect for about 100 O, and a uniform background cancels any charge. Its O are matched to the perfect film's by the least movement, which also names any vacant site, and a distance from the defect is from the nearest of that site and its H. r²SCAN and LAK are meta-GGAs, and HSE06 is a screened hybrid. A shift is a core electron's binding energy, as XPS sees it, less its element's mean in the perfect cell. An initial-state shift has no hole, and is that of the depth of r²SCAN's 1s level, for the metals too. A shift with the hole comes from the cost in total energy of taking an electron from one atom's O 1s, In 3d, Ga 2p or Zn 2p shell and out of the cell, while the valence electrons relax, without spin, and the atoms and the other core electrons are held. That cost less the 1s level's depth is set against its mean over eight O, or two atoms of that metal, drawn at random from the perfect cell, and the difference is added to the initial-state shift. A defect's cell is aligned with the perfect one on the levels of the half of the atoms that lie furthest from the defect. The atoms described are any hydroxyl's O, the nearest metal to any H on metal and, where electrons are trapped, the nearby metal or pair of metals whose spheres gain most s electrons in r²SCAN. Beside an H, those must also match the metals that hold the electrons in our DFT code. If that leaves no O or no metal, the most changed one is added, which is that within 4 Å whose 1s level the defect moves most, up or down. In, Ga and Zn count as bonded to O within 2.65, 2.35 and 2.5 Å, and to H within 2.45, 2.2 and 2.25, and H to O within 1.3.", "film's_making": "The film is modelled by 8 cubic, periodic and stoichiometric cells of 180 atoms, with no surface and no hydrogen of their own. A learned potential cooled each from a melt, at 10 K/ps from 1,900 to 700 K, at no pressure. r²SCAN relaxed the cells to zero pressure, though a cube keeps a shear stress of about 1 GPa, and aged them: it put a vacancy (neutral, and +2) or a proton at each O, or a hydride beside each metal atom, relaxed, undid that and relaxed again, and kept any form that was over 0.04 eV lower with no O–O or metal–metal bond. A wider search can still find lower ones. A sputtered or ALD film isn't made so, and its structure may differ.", "known_errors": "An initial-state shift can have the wrong sign beside a defect: in our first 450 or so defects, r²SCAN's hole added 0.4 to 1.0 eV at a hydroxyl, and took 0.3 to 1.0 eV from a metal with trapped electrons, 0.2 ± 0.1 from a hydride's metal and 0.1 ± 0.2 from an O beside a vacancy. Beside a charged defect that was alone, with no free carriers, the shifts would be roughly 0.2 eV higher for each positive charge and lower for each negative one, which can be 100% of them, and that isn't added. The few drawn atoms leave the zero of the shifts with a hole unsure by about 0.04 eV, or 8% of a shift of 0.5 eV. In five defects' cells, a cutoff of 600 eV or four k-points moved r²SCAN's shifts by at most 0.01 eV, or 2% of their mean size. Between gases, such shifts were within about 5% of those of PySCF with all electrons, though each metal had only two or three gases. No larger cell was tried, and no second code has repeated a film.", "lab_check": "Against hydroxyls' measured O 1s shifts in eight crystalline hydroxides and oxyhydroxides, r²SCAN's were 14% (0.16 eV) off on average, mostly too small, which passes our bar of 25%. LAK's and HSE06's were 12% off. In amorphous InGaZnO₄, ZnGa₂O₄ and ZnAl₂O₄, seven separations of O 1s from a metal's line, less the same in that metal's own oxide, were 92% (0.23 eV) off in r²SCAN, which misses that bar, though the sources themselves scatter by 0.1 to 0.3 eV. The shifts of metal–metal bonds in GaSe and InSe had the right sign and were 33% too small, but are too few for a test. No shift at a vacancy or a hydride was checked.", "series": "XPS shifts: single H atoms in oxygen vacancies in amorphous In–Ga oxide (In:Ga = 2:1)", "cell": {"name": "cell 5, site 160, from a later search", "atoms_with_no_defect": "In48 Ga24 O108", "side_Å": 13.2, "film's_density_g/cm³": 6.44}, "charge": "−1", "hydrogen_is": "H on metal", "metals_about_the_vacant_site_in_the_perfect_film": "InGa2", "atoms_within_4_Å_of_the_defect_or_described_below,_by_their_numbers_in_this_cell,_xyz_in_Å": "the vacant site: -0.68 0.53 -1.18; H 179: 0.00 0.00 0.00; Ga 51: 0.30 -1.13 -1.02; Ga 64: -2.06 1.28 -0.54; In 40: -0.42 1.68 -2.72; O 173: 1.36 0.23 -2.24; O 165: -0.84 -2.42 0.16; O 152: 2.35 0.47 1.04; O 158: -0.55 -1.84 -2.46; O 118: -2.53 0.17 0.93; O 136: -0.08 -0.33 2.88; In 7: -1.56 -1.54 1.90; O 117: 1.71 -2.27 -0.63; In 41: 2.46 1.48 -0.87; O 114: -1.39 0.33 -4.20; Ga 53: 1.42 0.89 2.63; O 157: -1.88 2.83 0.55; O 97: -3.59 -0.65 -1.57; O 110: 1.21 3.01 -1.76; O 172: -3.35 2.27 -1.53; In 32: -2.43 -1.26 -3.19; O 80: 0.36 2.42 2.30; O 105: 2.06 -2.20 2.17; In 4: 0.83 -3.56 0.99; In 8: 3.45 -1.43 0.70; Ga 57: -1.45 2.72 2.30; Ga 56: 2.19 -0.16 -3.86", "about_this_form": ["A wider search in r²SCAN has since found a lower form at this site and charge.", "In r²SCAN this form's highest filled level lies over the conduction edge or within 0.3 eV of it, so in a larger cell the band may take its electrons.", "Its H is bonded as at charge +1, and metals nearby trap the two further electrons. Except in Ga-rich films with no In, such forms nearly always lie over their site's form at +1 in HSE06, even with the Fermi level at the conduction edge."], "atoms": [{"line": "O 1s of atom 158", "is": "the most changed O within 4 Å", "neighbours_(and_how_many_O_each_metal_has)": "Ga at 1.82 Å (4 O), Ga at 1.93 Å (5 O), In at 2.09 Å (6 O)", "from_the_defect_Å": 2.7, "in_the_perfect_film": "Ga at 1.88 Å (5 O), Ga at 2.02 Å (5 O), In at 2.12 Å (6 O), In at 2.41 Å (5 O)", "moved_from_there_Å": 0.34, "initial-state_shift_in_r²SCAN_eV": -0.23, "of_which_the_change_from_the_perfect_film_eV": -0.5, "shift_with_the_hole_eV": {"r²SCAN": -0.01, "LAK": -0.01, "HSE06": -0.03}}, {"line": "Ga 2p of atom 51", "is": "the nearest metal to an H on metal", "neighbours": "O at 1.82, 1.85, 2.09 and 2.10 Å; H at 1.55 Å; nearest metal In at 3.20 Å", "from_the_defect_Å": 1.55, "in_the_perfect_film": "O at 1.87, 1.88, 1.90, 2.02 and 2.03 Å; nearest metal In at 3.27 Å", "moved_from_there_Å": 0.13, "initial-state_shift_in_r²SCAN_eV": -0.2, "of_which_the_change_from_the_perfect_film_eV": -0.33, "shift_with_the_hole_eV": {"r²SCAN": -0.38, "LAK": -0.4, "HSE06": -0.45}}, {"line": "In 3d of atom 40", "is": "a metal with a share of the trapped electrons", "neighbours": "O at 2.17, 2.23, 2.31 and 2.34 Å; nearest metal Ga at 2.76 Å", "from_the_defect_Å": 1.94, "in_the_perfect_film": "O at 2.13, 2.15, 2.21, 2.27, 2.29 and 2.30 Å; nearest metal Ga at 3.21 Å", "moved_from_there_Å": 0.66, "s_electrons_gained_in_r²SCAN": 0.19, "initial-state_shift_in_r²SCAN_eV": 0.36, "of_which_the_change_from_the_perfect_film_eV": 0.0, "shift_with_the_hole_eV": {"r²SCAN": -0.21, "LAK": -0.18, "HSE06": -0.24}}, {"line": "Ga 2p of atom 64", "is": "a metal with a share of the trapped electrons", "neighbours": "O at 1.90, 1.90 and 1.91 Å; nearest metal In at 2.76 Å", "from_the_defect_Å": 1.7, "in_the_perfect_film": "O at 1.85, 1.87, 1.92, 1.92 and 2.24 Å; nearest metal In at 3.17 Å", "moved_from_there_Å": 0.38, "s_electrons_gained_in_r²SCAN": 0.1, "initial-state_shift_in_r²SCAN_eV": 0.04, "of_which_the_change_from_the_perfect_film_eV": 0.37, "shift_with_the_hole_eV": {"r²SCAN": -0.56, "LAK": -0.59, "HSE06": -0.59}}], "other_atoms_within_4_Å": {"columns": "the atom (and its neighbours), its distance from the defect in Å, its initial-state shift in r²SCAN, and the change in that from the perfect film, in eV", "rows": ["O 173 (In2Ga2) 2.31 0.53 0.10", "O 165 (In3Ga) 2.56 0.40 -0.12", "O 152 (In3Ga) 2.61 -0.05 -0.06", "O 118 (InGa2) 2.71 0.03 0.30", "O 136 (In2Ga2) 2.90 0.01 0.17", "In 7 (5 O, was 6 O) 2.90 0.27 0.38", "O 117 (In2Ga2) 2.91 0.05 -0.09", "In 41 (6 O) 3.00 0.10 -0.07", "O 114 (In2Ga) 3.11 -0.36 -0.29", "Ga 53 (5 O) 3.12 0.02 -0.01", "O 157 (InGa2) 3.12 -0.15 0.20", "O 97 (In3, was In3Ga) 3.16 0.06 -0.20", "O 110 (In2Ga) 3.17 -0.14 -0.34", "O 172 (In2Ga) 3.21 -0.38 -0.11", "In 32 (6 O) 3.21 0.11 -0.16", "O 80 (InGa2) 3.36 0.03 0.03", "O 105 (In3Ga) 3.71 -0.29 0.12", "In 4 (6 O) 3.78 0.16 0.07", "In 8 (7 O) 3.80 -0.11 -0.04", "Ga 57 (4 O) 3.84 0.18 0.16", "Ga 56 (4 O, was 5 O) 3.99 -0.03 0.01"]}, "initial-state_shifts_in_r²SCAN_of_the_cell's_107_O": {"mean_change_from_the_perfect_film_of_the_14_within_4_Å_eV": -0.06, "greatest_eV": {"here": 0.99, "at_the_same_sites_in_the_perfect_film": 0.93}, "number_over_+0.8_eV": {"here": 3, "at_the_same_sites_in_the_perfect_film": 5}}, "rough_addition_to_the_shifts_beside_the_defect_if_it_were_alone,_with_no_background_or_free_carriers,_as_a_point_charge_in_the_film's_calculated_static_permittivity_eV": -0.17, "mean_seconds_for_one_hole_on_16_vCPUs,_with_the_last_two_starting_from_r²SCAN's_orbitals": {"the start in PBEsol": 277, "r²SCAN": 446, "LAK": 573, "HSE06": 2592}, "run_times": ["r²SCAN ground state, with core levels and field gradients, in VASP, 2 runs (180 atoms): 672 to 677 s each on 16 vCPUs (AMD EPYC).", "single points with a core hole in r²SCAN, then LAK, then HSE06, in VASP, 4 runs (180 atoms): 3,580 to 4,121 s each on 16 vCPUs (AMD EPYC, Intel Xeon).", "LAK ground state, with core levels and field gradients, in VASP (180 atoms): 989 s on 16 vCPUs (AMD EPYC).", "HSE06 ground state, with core levels and field gradients, in VASP (180 atoms): 2,870 s on 16 vCPUs (Intel Xeon)."]}